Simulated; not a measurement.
{"property": "formation energy and charge levels of a defect in a 2D semiconductor or insulator", "host": "monolayer h-BN (honeycomb)", "formula": "BN", "defect": "an adatom of Br", "symbol": "Br_ad", "series": ["Adatoms on monolayer h-BN, with what is put in changing", "Monolayers with Br as an adatom, with the host changing"], "method": "Plane-wave PAW DFT in our DFT code, on a free-standing monolayer that repeats only in its plane, with no symmetry and no vibrations. r²SCAN+rVV10 made 82 rough relaxations in a cell of 50 sites at one k-point, from different sites, remade bonds, random moves and net spins, and from the lowest neutral shapes among 120 relaxations in the learned potential PET-MAD and in another. r²SCAN+rVV10 relaxed the lowest few at each charge in the main cell of 162 sites at Γ, and HSE06, which has no dispersion here, relaxed the lowest few of those, and each charge's shape at the next. r²SCAN+rVV10 also tried HSE06's lowest. rev-vdW-DF2 relaxed only r²SCAN+rVV10's lowest, or failing that HSE06's. Each of these three functionals has its own lattice, which is held. Forces were brought under 0.025 eV/Å. The charges from −2 to +2 were tried. The screened hybrid is a single point on HSE06's structure. It is r²SCAN with a share of exact exchange that follows the sheet's calculated screening, from 18% at short range to 100% at long range. Spin–orbit coupling is only in the values that name it, which are single points with any moment along the normal. Each listed charge's lowest state in the main cell was tested by our DFT code's search for lower electronic states. A charged cell is corrected to a lone defect by our own form of the dielectric-slab correction (after Komsa and others, Phys. Rev. X 4, 031044), with r²SCAN+rVV10's static polarisabilities and the far atoms' potentials.", "lab_check_and_known_error": "This kind missed its lab check for levels, sites and ionisation energies, and passed it for the type of doping. The levels were measured by tunnelling in Mo and W dichalcogenides on substrates, while these sheets are free, and are themselves uncertain by 0.1 to 0.35 eV. With spin–orbit shifts added, HSE06's one-electron levels missed 21 measured depths by 0.30 eV on average (14% of the gap, against a mark of 10%), mostly by being shallower, and ordered 87% of clearly different pairs rightly. Its charge transition levels missed 12 by 0.29 eV (15%), the screened hybrid's by 0.27 (14%), and both ordered only 55% rightly. HSE06 had the measured type of doping in 24 of 26 cases, and the site, shape or spin in 10 of 14, some of them measured on thicker crystals, and two hosts' ionisation energies missed by 3% on average. Before doubtful measurements were set aside those were 25 of 29, 10 of 15 and, for three hosts, 6%. No formation energy was checked against a measurement. In r²SCAN+rVV10, and mostly in Mo and W dichalcogenides, a cell about twice as large moved formation energies and levels by 0.02 eV on average (under 1% of the mean energy or gap), though a shallow carrier's can move by 0.2. In that functional VASP repeated 49 formation energies to 0.02 eV on average (0.7% of their mean size), and 99 levels to under 0.01 eV (0.3% of the gap). In 59 cases from across this kind, a search with three times the starts found an HSE06 state that was over 0.1 eV lower (4% of a typical gap) at 10 of 195 charges, by up to 0.85 eV, though at none in a Mo or W dichalcogenide.", "definitions": "A defect counts as named while its guests stay near their sites and no other atom leaves its own by most of a bond. Other defects of the same atoms, such as swaps, weren't searched in full. Charge transition levels are thermodynamic, between the lowest shapes and spins found at each charge, and include the weakly screened energy of charging a sheet in vacuum. Of the band gaps, only the screened hybrid's and G₀W₀'s have that energy too, so a level just beyond another method's edge (a negative depth) can be inside a free sheet's gap. The screened hybrid's depths can be a few tenths of an eV too large, as its gap is mostly wider than G₀W₀'s and lacks spin–orbit coupling. A substrate or a dielectric would narrow the gap, and make donors and acceptors shallower. A carrier spreads over the cell if its mean weight on the outer half of the atoms is over 60% of that on all. A charge that is only such a carrier isn't counted, and a method that doesn't hold a charge has no value for its levels. A defect that is positive at mid-gap acts as a donor, and one that is negative as an acceptor, while a neutral one may still be a deep trap. There two charges are given where a level lies within 0.1 eV, and a neutral defect's spread carrier counts as given up. The screening length is 2π times the in-plane polarisability. One-electron levels are Kohn–Sham eigenvalues above that method's valence band, aligned by the far atoms with no charge correction. They're among the ten bands on either side of the last filled one, less those that spread over the cell. Without spin or spin–orbit coupling each holds two electrons. HSE06's solid reservoirs have r²SCAN+rVV10's cells, which are scaled to its own minimum unless they hold layers, chains or molecules. In a limit that is rich in one of the host's elements, the monolayer sets the other's, and no further compound is considered. A method in which the monolayer is unstable against its elements has no such limits. Heights count from the bent sheet, and nearest atoms are in Å from the defect's middle, with z along the normal. Moments are Hirshfeld's. A small v is a vacancy.", "notes": ["The bottom of this sheet's conduction band is a weakly bound state near the vacuum level, so depths from it are less sure.", "Br_ad(+1) ended with another shape in rev-vdW-DF2 than it started with.", "Br_ad(-1) has its shortest bond at 2.90 Å in r²SCAN+rVV10, which has dispersion, against HSE06's 3.04.", "At the charge +2, r²SCAN+rVV10 didn't hold a further hole at the defect.", "At the charge -2, r²SCAN+rVV10 didn't hold a further electron at the defect."], "host_values": {"lattice_constants_Å": {"HSE06": [2.495], "r²SCAN+rVV10": [2.499], "rev-vdW-DF2": [2.509]}, "bonds_in_HSE06_Å": {"B–N": [1.44]}, "band_gap_eV": {"HSE06": 5.67, "screened hybrid": 7.72, "r²SCAN+rVV10": 5.21, "rev-vdW-DF2": 4.36, "r²SCAN+rVV10 with spin–orbit coupling": 5.21, "G₀W₀ from r²SCAN, on HSE06's structure": 7.34}, "valence_band_from_the_vacuum_eV": {"HSE06": -6.57, "screened hybrid": -7.85, "r²SCAN+rVV10": -6.04, "rev-vdW-DF2": -5.97, "r²SCAN+rVV10 with spin–orbit coupling": -6.04}, "static_screening_length_in_r²SCAN+rVV10_Å": 8.6, "formation_energy_eV_per_formula_unit": {"HSE06": -2.67, "r²SCAN+rVV10": -2.69, "rev-vdW-DF2": -2.55}}, "formation_energy_when_neutral_eV": {"from solid Br (Cmce)": {"HSE06": 0.97, "r²SCAN+rVV10": 0.95, "rev-vdW-DF2": 0.98}}, "energy_released_as_the_free_neutral_atom_joins_the_sheet_eV": {"HSE06": 0.21, "r²SCAN+rVV10": 0.53, "rev-vdW-DF2": 0.57}, "charge_with_the_Fermi_level_at_mid_gap": {"HSE06": "-1", "screened hybrid": "0 or -1", "r²SCAN+rVV10": "-1", "rev-vdW-DF2": "-1"}, "charges_stable_within_the_gap": {"HSE06": [0, -1], "screened hybrid": [1, 0, -1]}, "charge_transition_levels": [{"transition": "(+1/0)", "from_the_vacuum_eV": {"HSE06": -6.93, "screened hybrid": -7.1, "r²SCAN+rVV10": -6.97, "rev-vdW-DF2": -6.8, "r²SCAN+rVV10 with spin–orbit coupling": -6.98}, "above_the_valence_band_eV": {"HSE06": -0.36, "screened hybrid": 0.75, "r²SCAN+rVV10": -0.93, "rev-vdW-DF2": -0.82, "r²SCAN+rVV10 with spin–orbit coupling": -0.94}, "below_the_conduction_band_eV": {"HSE06": 6.03, "screened hybrid": 6.97, "r²SCAN+rVV10": 6.14, "rev-vdW-DF2": 5.19, "r²SCAN+rVV10 with spin–orbit coupling": 6.14}}, {"transition": "(0/-1)", "from_the_vacuum_eV": {"HSE06": -3.99, "screened hybrid": -4.08, "r²SCAN+rVV10": -3.99, "rev-vdW-DF2": -4.12, "r²SCAN+rVV10 with spin–orbit coupling": -3.98}, "above_the_valence_band_eV": {"HSE06": 2.58, "screened hybrid": 3.77, "r²SCAN+rVV10": 2.05, "rev-vdW-DF2": 1.85, "r²SCAN+rVV10 with spin–orbit coupling": 2.06}, "below_the_conduction_band_eV": {"HSE06": 3.09, "screened hybrid": 3.95, "r²SCAN+rVV10": 3.16, "rev-vdW-DF2": 2.51, "r²SCAN+rVV10 with spin–orbit coupling": 3.14}}], "agreement_of_the_methods": "HSE06, r²SCAN+rVV10 and rev-vdW-DF2 agree on the sign of the formation energy from the elements, and span 0.03 eV, or 3% of the largest. HSE06, screened hybrid, r²SCAN+rVV10 and rev-vdW-DF2 agree on its charge at mid-gap, though a level lies close to there. From the vacuum, the 4 functionals' (+1/0) levels span 0.30 eV, or 5% of HSE06's gap. From the vacuum, the 4 functionals' (0/-1) levels span 0.13 eV, or 2% of HSE06's gap.", "states": [{"charge": 1, "method": "HSE06", "net_spin_μB": 0, "structure": "One Br lies 2.25 Å from the sheet's middle plane, in line with a site of N along the normal, with 1 N at 1.95 Å. The sheet bends by 0.4 Å across the cell.", "Bader_charges_e": ["Br +0.25"], "one_electron_levels_in_the_gap_eV": {"HSE06": ["1.80: empty, 55% on Br, 31% on N, 13% on B", "5.12: empty, 69% on B, 26% on N, 5% on Br", "5.36 (×2): empty, 70% on B, 25% on N, 5% on Br", "5.54: empty, 44% on B, 43% on N, 13% on Br"], "r²SCAN+rVV10 with spin–orbit coupling": ["0.63 (×2): empty", "4.41 (×2): empty", "4.63 (×4): empty", "5.09 (×6): empty", "5.19 (×2): empty"]}, "charge_correction_eV": 0.92, "nearest_atoms": ["Br 0.00 0.00 2.61", "N 0.00 0.00 0.66", "B 0.00 -1.51 0.36", "B 1.31 0.76 0.36", "B -1.32 0.76 0.36"]}, {"charge": 0, "method": "HSE06", "net_spin_μB": 1, "structure": "One Br lies 2.79 Å from the sheet's middle plane, in line with a site of N along the normal, with 1 N at 2.73 Å and 3 B at 3.14 Å. No covalent bond's length joins the Br to the sheet.", "largest_moments_μB": ["Br 0.75", "N 0.19"], "Bader_charges_e": ["Br -0.18"], "one_electron_levels_in_the_gap_eV": {"HSE06": ["1.61: down, empty, 74% on Br, 19% on N, 7% on B"], "r²SCAN+rVV10 with spin–orbit coupling": ["0.83: empty"]}, "nearest_atoms": ["Br 0.00 0.00 2.85", "N 0.01 -0.01 0.12", "B -1.26 0.72 0.07", "B 1.27 0.72 0.07", "B 0.01 -1.47 0.07"]}, {"charge": -1, "method": "HSE06", "net_spin_μB": 0, "structure": "One Br lies 3.10 Å from the sheet's middle plane, in line with a site of B along the normal, with 1 B at 3.04 Å. No covalent bond's length joins the Br to the sheet.", "Bader_charges_e": ["Br -0.89"], "one_electron_levels_in_the_gap_eV": {"HSE06": ["0.25 (×2): filled, 87% on N, 13% on B", "2.69: filled, 89% on Br, 6% on N, 5% on B", "2.74 (×2): filled, 96% on Br"], "r²SCAN+rVV10 with spin–orbit coupling": ["0.27 (×4): filled", "2.18 (×2): filled", "2.59 (×2): filled", "2.62 (×2): filled"]}, "charge_correction_eV": 1.09, "nearest_atoms": ["Br 0.00 0.00 3.06", "B -0.01 0.01 0.03", "N 1.24 -0.71 -0.07", "N -0.01 1.45 -0.07", "N -1.27 -0.71 -0.07"]}], "run_times": ["r²SCAN+rVV10 single point in our DFT code (50 atoms): 9 s on 4 vCPUs (AMD EPYC).", "r²SCAN+rVV10 rough relaxations of the search, up to eight in turn, in our DFT code, 18 runs (51 atoms): 48 to 3,727 s each on 4 vCPUs (AMD EPYC, Intel Xeon).", "relaxations with a learned potential, and not DFT (51 atoms): 5 s on one shared H100.", "relaxations with the learned potential PET-MAD, and not DFT (51 atoms): 119 s on 16 vCPUs (AMD EPYC).", "r²SCAN+rVV10 single point in our DFT code, 5 runs (162 to 163 atoms): 28 to 147 s each on 16 vCPUs (AMD EPYC, Intel Xeon).", "r²SCAN+rVV10 relaxation in our DFT code, 5 runs (163 atoms): 132 to 852 s each on 16 vCPUs (Intel Xeon, Intel Xeon 6975P-C).", "HSE06 single point in our DFT code (162 atoms): 16 s on one H200.", "HSE06 relaxation in our DFT code, 7 runs (163 atoms): 13 to 34 s each on one H100.", "HSE06 search for a lower electronic state in our DFT code, 3 runs (163 atoms): 35 to 47 s each on one H100.", "r²SCAN+rVV10 search for a lower electronic state in our DFT code, 3 runs (163 atoms): 114 to 288 s each on 16 vCPUs (Intel Xeon).", "screened hybrid single point in our DFT code (162 atoms): 33 s on one H200.", "screened hybrid single point with a search for a lower electronic state in our DFT code, 3 runs (163 atoms): 37 to 90 s each on one H100.", "rev-vdW-DF2 single point in our DFT code (162 atoms): 27 s on 16 vCPUs (AMD EPYC).", "rev-vdW-DF2 relaxation with a search for a lower electronic state in our DFT code, 3 runs (163 atoms): 194 to 287 s each on 16 vCPUs (AMD EPYC, Intel Xeon).", "r²SCAN+rVV10 spin–orbit single point in our DFT code (162 atoms): 14 s on one H200.", "r²SCAN+rVV10 spin–orbit single point with a search for a lower electronic state in our DFT code, 3 runs (163 atoms): 12 to 24 s each on one H100."]}